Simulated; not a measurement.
{"formula": "C16H13NO5", "space_group": "P-1", "property": "refractive index and optical absorption", "method": {"name": "r²SCAN+rVV10 by independent particles, moved to HSE06's gap, without excitons, local fields, phonons or spin–orbit coupling", "program": "dft", "known_error": "In our tests on three crystals of molecules or rare-gas atoms the refractive index was 6 to 9% too high, partly because their relaxed cells are denser than the measured ones."}, "notes": ["Local fields, which are strong in a molecule or a molecular ion, would lower the index most along its bonds, and can halve the birefringence, though they hardly changed a carbonate's.", "The onsets rest on HSE06's gap, which is too narrow in such crystals, and leave out excitons, which lower a real edge and so take back much of that error, or reverse it. In our two tests, that gap lay 0.3 and 0.4 eV above the measured edge of absorption.", "Coordinates of k are in the reciprocal axes of the conventional cell."], "caution": "The crystal's structure or ground state is in some doubt; see the notes after the results.", "structure": {"cell": {"a": 8.027, "b": 8.6, "c": 10.47, "alpha": 67.03, "beta": 80.45, "gamma": 75.6}, "sites": [["C", "2i", 0.0074, 0.2939, 0.3325], ["C", "2i", 0.0176, 0.6875, 0.5406], ["C", "2i", 0.0867, 0.6241, 0.792], ["C", "2i", 0.0946, 0.1732, 0.5469], ["C", "2i", 0.1297, 0.7337, 0.8461], ["C", "2i", 0.1492, 0.4461, 0.858], ["C", "2i", 0.1862, 0.0779, 0.4687], ["C", "2i", 0.2336, 0.6707, 0.9559], ["C", "2i", 0.2539, 0.3821, 0.968], ["C", "2i", 0.2966, 0.4942, 0.0168], ["C", "2i", 0.3214, 0.9315, 0.5043], ["C", "2i", 0.371, 0.8616, 0.1832], ["C", "2i", 0.4282, 0.8579, 0.419], ["C", "2i", 0.433, 0.9441, 0.263], ["C", "2i", 0.431, 0.3802, 0.3685], ["C", "2i", 0.4469, 0.3033, 0.5232], ["H", "2i", 0.0826, 0.8712, 0.7981], ["H", "2i", 0.1116, 0.1465, 0.6541], ["H", "2i", 0.1101, 0.5861, 0.5164], ["H", "2i", 0.2392, 0.8432, 0.2219], ["H", "2i", 0.2978, 0.2445, 0.0173], ["H", "2i", 0.266, 0.7604, 0.9923], ["H", "2i", 0.3169, 0.4831, 0.3465], ["H", "2i", 0.3387, 0.8748, 0.615], ["H", "2i", 0.3772, 0.9381, 0.0722], ["H", "2i", 0.3768, 0.4425, 0.1033], ["H", "2i", 0.4518, 0.7331, 0.203], ["H", "2i", 0.4219, 0.2837, 0.3278], ["H", "2i", 0.455, 0.5665, 0.6843], ["O", "2i", 0.0316, 0.6368, 0.2432], ["O", "2i", 0.1308, 0.1512, 0.3373], ["O", "2i", 0.1722, 0.167, 0.8712], ["O", "2i", 0.3555, 0.3735, 0.6002], ["O", "2i", 0.488, 0.077, 0.2073], ["N", "2i", 0.0943, 0.3172, 0.8247]], "relaxed_in": "r²SCAN+rVV10", "starting_structure": "a measured one from the Crystallography Open Database"}, "values": {"refractive_index_at_long_wavelengths": 1.96, "electronic_permittivity": 3.84, "refractive_index_at_589_nm": 2.27, "refractive_index_at_589_nm_by_polarisation": {"at 43° from a": 1.71, "at 21° from c": 2.02, "at 54° from a": 2.91}, "birefringence_at_long_wavelengths": 0.623, "birefringence_at_589_nm": 1.202, "abbe_number": null, "onset_of_direct_absorption_at_1_per_μm_eV": 2.36, "onset_above_band_gap_eV": 0.04, "onset_of_direct_absorption_at_10_per_μm_eV": 2.38, "direct_absorption_at_589_nm_per_μm": 0, "efficiency_of_an_ideal_solar_cell_0.5_μm_thick_by_direct_absorption_percent": 14.3}, "ground_state": {"method": "r²SCAN+rVV10", "program": "dft", "energy_above_hull_meV_per_atom": 344, "magnetic_order": "none"}, "notes_on_the_results": {"notes": ["Every transition is moved up by 0.66 eV, which makes the least direct gap 2.36 eV, as in HSE06. The band gap in HSE06 is 2.32 eV, and without phonons nothing is absorbed between the two.", "The transition across r²SCAN+rVV10's least direct gap, at the zone-boundary point k = (0.5, 0, 0), is weak: its Kane energy 2|p|²/m is 0.56 eV, as a mean over polarisations. The first transition at that point whose mean Kane energy is 1 eV or more lies 1.11 eV higher. But absorption is strong just above that gap, so the transition across the least direct gap doesn't describe the edge.", "Some polarisation reaches 1 per μm at 2.36 eV, and each has done so by 2.57 eV. But they don't all reach it at once until 3.23 eV.", "Up to 9 eV, the mean ε₂, smoothed by 0.1 eV, has 6 peaks, of which the lowest in energy and the most prominent are 3.2 at 2.5 eV, 3.7 at 3.1 eV, 2.8 at 4.6 eV and 1.6 at 6.8 eV.", "The mean index doesn't rise from 656 nm to 486, where it is 2.15 and 2.15, so it has no Abbe number.", "Sunlight (AM1.5G) offers 8.7 mA/cm² above the band gap of 2.32 eV, of which a film 500 nm thick on a mirror, with no reflection at its front, absorbs 7.7. With only the radiative loss of a perfect absorber with that gap, a film's efficiency would be 14.3%.", "The remaining notes are on the crystal's structure and ground state.", "Its volume ends 6% smaller than in the measured structure from which it began. The calculation leaves out thermal and zero-point expansion.", "In our tests on crystals of molecules, so narrow a gap in r²SCAN+rVV10 was typically 25 to 40% narrower than HSE06's, which may itself be too narrow."]}, "run_times": {"this_property": ["HSE06 single point with band energies (70 atoms, 18 k-points, bands at 6 k-points): 21 s on 32 vCPUs (AMD EPYC).", "r²SCAN+rVV10 single point with independent-particle optics (70 atoms, 36 k-points, 273 bands, k·p interpolation between the k-points): 2.1 min on 16 vCPUs (Intel Xeon).", "r²SCAN+rVV10 single point with independent-particle optics (70 atoms, 36 k-points, 1 k-point for the optics, 89 empty bands): 64 s on 16 vCPUs (Intel Xeon).", "Together these used 62 vCPU-minutes."]}}